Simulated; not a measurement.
{"formula": "Sr2VN3", "space_group": "C2/c", "property": "lattice thermal conductivity", "of": {"temperature_K": 300}, "method": {"name": "the phonons' Boltzmann equation with three-phonon, four-phonon and isotope scattering, and wave-like tunnelling between branches, on forces from r²SCAN", "program": "The DFT code, phono3py 4.13 and FourPhonon 1.3, with our own scripts for the force constants", "known_error": "In our test of r²SCAN near 300 K on 44 crystals that are bonded in three dimensions, it lay typically 13% above single crystals' measured values and 50% above polycrystals', and one in ten was off by a factor of 2."}, "notes": ["The crystal is taken as perfectly ordered, and any mixing of its elements on one kind of site, as in a solid solution, would usually lower the conductivity, and greatly if their masses differ widely.", "The conductivity is a mean over directions, for the perfect lattice as it is at 0 K, whether or not that survives to this temperature.", "The force constants were fitted to the forces in 70 randomly displaced supercells, with Born charges found by perturbation theory with r²SCAN.", "The strongest bonds set the cubic forces' share, which says little of a loosely held atom.", "The carriers' medians are weighted by the heat that each mode carries, and that of the free path needn't be the product of the other two. These medians follow whichever modes still carry the heat, so more scattering can raise them.", "Branches are counted from the lowest at each wavevector.", "The phonons' mesh has 270 wavevectors, and a listed mode's share of the heat is that of all its equivalent wavevectors together. The modes nearest Γ also stand for the longer waves that the mesh misses, so their shares, and those of the lowest frequencies, depend on the mesh. The four-phonon rates are sampled at random, so the lifetime and share of a mode that is scattered mostly that way can be far off.", "Tunnelling between branches is in the conductivity, and is left out of the shares of the heat and of the medians.", "The grains' walls are taken to scatter every phonon. The values by axis within one grain have the bulk crystal's tunnelling.", "An element's sites are numbered in the order in which the structure lists them.", "Wavevectors q are in the reciprocal axes of the conventional cell.", "The remaining notes are on the crystal's structure and ground state.", "The gap in r²SCAN is typically 20 to 30% too narrow, by our tests."], "structure": {"cell": {"a": 5.703, "b": 10.987, "c": 12.296, "beta": 90.75}, "sites": [["Sr", "8f", 0.2456, 0.1109, 0.4228], ["Sr", "8f", 0.2464, 0.1973, 0.8539], ["V", "8f", 0.2449, 0.4978, 0.3359], ["N", "4e", 0, 0.0237, 0.25], ["N", "4e", 0, 0.5516, 0.25], ["N", "8f", 0.2239, 0.3399, 0.3666], ["N", "8f", 0.2394, 0.0894, 0.0467]], "relaxed_in": "r²SCAN", "starting_structure": "a calculated one from the Materials Project"}, "values": {"conductivity_W_per_m_K": 1.8, "conductivity_by_axis_W_per_m_K": {"a": 2.2, "b": 1.6, "c": 1.6}, "isotopically_pure_conductivity_W_per_m_K": 1.8, "conductivity_in_100_nm_grains_W_per_m_K": 1.6, "conductivity_by_axis_within_one_100_nm_grain_W_per_m_K": {"a": 2.1, "b": 1.2, "c": 1.4}, "frequency_below_which_heat_is_carried_in_100_nm_grains_cm-1": {"50%": 90, "90%": 397}, "percent_of_heat_by_the_lowest_three_branches_in_100_nm_grains": 37, "lattice_thermal_diffusivity_mm2_per_s": 0.88, "isochoric_heat_capacity_MJ_per_m3_K": 2.03, "heat_carriers": {"median_free_path_nm": 4.0, "median_speed_km_per_s": 2.6, "median_lifetime_ps": 2.1, "percent_of_heat_capacity_that_carries_half_the_heat": 2.4}, "frequency_below_which_heat_is_carried_cm-1": {"50%": 74, "90%": 377}, "percent_of_heat_by_frequency_cm-1": {"0 to 50": 34, "50 to 100": 25, "100 to 150": 10, "150 to 200": 4, "200 to 250": 4, "250 to 300": 6, "300 to 350": 4, "350 to 400": 4, "400 to 450": 3, "over 450": 5}, "percent_of_heat_by_branch": {"1": 8, "2": 25, "3": 11, "4": 3, "5": 4, "6": 2, "7 to 72": 46}, "modes_that_carry_the_most_heat": [{"branch": 2, "at": "q = (0, 1/5, 0)", "equivalent_wavevectors": 2, "frequency_cm-1": 19, "speed_km_per_s": 3.1, "lifetime_ps": 67, "percent_of_heat": 5.3}, {"branch": 2, "at": "q = (0, 0, 1/3)", "equivalent_wavevectors": 2, "frequency_cm-1": 28, "speed_km_per_s": 3.2, "lifetime_ps": 29, "percent_of_heat": 4.3}, {"branch": 2, "at": "q = (0, 1/5, 1/3)", "equivalent_wavevectors": 4, "frequency_cm-1": 40, "speed_km_per_s": 3.7, "lifetime_ps": 12, "percent_of_heat": 3.5}, {"branch": 2, "at": "q = (1/9, 1/5, 0)", "equivalent_wavevectors": 4, "frequency_cm-1": 32, "speed_km_per_s": 3.5, "lifetime_ps": 14, "percent_of_heat": 2.8}, {"branch": 3, "at": "q = (1/9, 0, 0)", "equivalent_wavevectors": 2, "frequency_cm-1": 38, "speed_km_per_s": 5.4, "lifetime_ps": 7.5, "percent_of_heat": 2.1}, {"branch": 3, "at": "q = (0, 1/5, 0)", "equivalent_wavevectors": 2, "frequency_cm-1": 35, "speed_km_per_s": 5.6, "lifetime_ps": 7.4, "percent_of_heat": 1.9}, {"branch": 3, "at": "q = (1/9, 1/5, 0)", "equivalent_wavevectors": 4, "frequency_cm-1": 45, "speed_km_per_s": 4.3, "lifetime_ps": 3.8, "percent_of_heat": 1.1}, {"branch": 2, "at": "q = (0, 2/5, 0)", "equivalent_wavevectors": 2, "frequency_cm-1": 37, "speed_km_per_s": 2.9, "lifetime_ps": 18, "percent_of_heat": 1.0}], "heat_capacity_weighted_anharmonic_linewidth_percent_of_frequency": 3.2, "cubic_forces_at_classical_thermal_displacements_percent_of_harmonic": 14, "four_phonon_percent_of_heat_carrying_phonons_scattering": 20, "tunnelling_percent_of_conductivity": 23}, "ground_state": {"method": "r²SCAN", "program": "dft", "energy_above_hull_meV_per_atom": 0, "magnetic_order": "none"}, "notes_on_the_results": {"notes": ["The conductivity would be 23% higher without four-phonon scattering, and 1% lower in the relaxation-time approximation.", "Our own correction for the longest sound waves, which phono3py's mesh samples poorly, gives 9% of the conductivity.", "Tunnelling isn't calculated again for the mean values without four-phonon scattering, with one isotope of each element and in grains, but is held at 0.41 W/(m K).", "By the fitted force constants, the lowest optical mode at Γ is 56 cm⁻¹, moving the atoms mostly along a, with 63% of its kinetic energy on Sr (39% on Sr1 and 24% on Sr2) and 30% on N (15% on N3); and the lowest mode of the waves that double the cell, at q = (0, 0, 1/2), is 33 cm⁻¹, moving the atoms mostly along a, with 65% of its kinetic energy on Sr (37% on Sr1 and 29% on Sr2), 21% on N and 14% on V. Under 40 cm⁻¹ the fit can be off by tens of cm⁻¹, and can hide a weak instability.", "A separate calculation of its harmonic spectrum, by frozen waves, found no imaginary mode at its own wavevectors."]}, "run_times": {"this_property": ["Drawing of randomly displaced supercells: 2 s on 4 vCPUs (Intel Xeon).", "r²SCAN single point, 74 runs: from 13 s (72 atoms, 6 k-points) to 65 s (120 atoms, 6 k-points) on 16 vCPUs (AMD EPYC), summing to 39 min.", "r²SCAN DFPT permittivity and Born charges with their ground state (24 atoms, 48 k-points, further k-points of its own for the field's response): 57 s on 16 vCPUs (AMD EPYC).", "phono3py and FourPhonon, phonon Boltzmann transport with three-phonon scattering and randomly sampled four-phonon processes, after a fit of force constants to given forces (24 atoms, 270 three-phonon q-points): 7.2 min on 16 vCPUs (Intel Xeon).", "Together these used 13 vCPU-hours."]}}